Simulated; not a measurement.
{"property": "binding of a point defect to a dislocation", "host": "GaAs", "host_structure": "zinc-blende", "dislocation": "30° Shockley partial", "burgers_vector": "1/6⟨112⟩, 2.31 Å long", "line": "⟨110⟩", "glide_plane": "{111}", "core": "As core", "form": "glide set, with its core atoms paired along the line", "defect": "Ge in place of As", "series": ["Substitutes for As, and its vacancy, at the 30° Shockley partial (As core) in GaAs, by defect", "Ge in place of As at the dislocations of GaAs, by dislocation"], "definition": "The defect's energy in the perfect crystal less that at its best place found at the core, each over the same cell without it, so that a positive value means attraction. The defect is defined by the atoms added and removed, and may take any shape. The main value has the Fermi level at the middle of each method's own gap, and on each side the charge that HSE06 makes stable there, among those found. The cores' own bands keep their filling.", "cell": "A periodic cell of 576 atoms, 16.0 Å long along the line, has two straight dislocations of opposite sign, joined by a ribbon of intrinsic stacking fault. Each lies 19 Å from the nearest other, and the cell was strained to cancel its mean stress, except along the line. The two cores are chemically unlike, and can carry opposite charges, which shifts each one's electrostatic potential. One dislocation takes the defect.", "method": "Plane-wave PAW DFT in our DFT code, at 0 K, with no vibrations or spin–orbit coupling. Every run has a cutoff of 330 eV (the middle of its fade, and below the program's default for many elements), with our DFT code's larger frozen core for As, and Gaussian smearing of 0.01 eV. r²SCAN relaxed the structures, at its own lattice. The values in HSE06 and a dielectric-dependent r²SCAN hybrid (8.6% exact exchange, which is 1/ε∞ in r²SCAN) are single points on those. Each supercell's energy follows our DFT code's search for lower electronic states, magnetic ones included. The reference is a perfect supercell of 576 atoms with the same length along the line. Forces are under 0.02 eV/Å, at the k-point (¼, ¼, ¼). Charged cells have Kumagai and Oba's correction, with r²SCAN's static permittivity (a mean of 13.7), and the two cells are aligned by the potential at the atoms farthest from the cores. A charge counts only where our own test finds its carriers bound to the defect, and not spread through the cell or along a core. A carrier that only a hybrid's own relaxation would trap is missed.", "search": "At the core the learned potential PET-MAD made 62 relaxations, from unlike sites and from random leaps. At each charge of the main search another learned potential relaxed 40 starts. DFT relaxed 16 structures: the lowest of those and some sites picked for their strain or bonding, and at other charges its own lowest and some with a bond opened. The perfect crystal was searched likewise, with 3 in DFT.", "known_errors": "This kind of calculation missed its small check against measurements. In Si, r²SCAN binds neutral O 44% and neutral B 90% more strongly than measured, and neutral Au 53% more weakly, though measurements average over sites. A weaker check of sites, mostly against images of nitride alloys, passed with 9 of 10: in eight cases in GaN, AlN and diamond (four from one experiment) r²SCAN puts the solute on the observed side of the core, as its size alone would, and in GaN it picks the dislocation that gathers more Al, but not the one that gathers more Mg. Binding energies in other hosts, and the charge levels, are unchecked. In 15 repeats, a cell with 1.8 times the atoms changed r²SCAN's binding by 0.025 eV (3%) on average, and by up to 0.08 eV (20%) for a charged dopant in GaAs. In 5, a longer line changed it by 0.016 eV (1%) on average. In 29 random cases, two searches from different seeds, one twice as wide and neither with exchanges of atoms, gave main values within 0.05 eV in 25. For a vacancy and an interstitial in SiC they differed by 0.6 and 0.7 eV (19 and 66%). In 6 cases the energy at some charge differed by over 0.1 eV, so the other charges and the levels are less sure. On 67 bindings in 14 semiconductors, r²SCAN in VASP differed by 0.024 eV (2%) on average, and at most by 0.18 eV (43%), for Cu in InP. That leaves out five in which VASP ended in another spin state, and those in which it gave no value. In 58 tests of r²SCAN, PBEsol and RPBE on small cells, these settings gave forces within 0.5% of those at 600 eV with the default cores.", "doubts": ["A charged defect's binding here includes the electrostatic potential of a charged line, which depends on the distance to the other core, and in a real crystal on its screening."], "charge": {"at_the_core": -1, "in_the_perfect_crystal": -1}, "binding_energy_eV": {"r²SCAN": 0.61, "HSE06": 0.64, "dielectric-dependent r²SCAN hybrid": 0.64}, "agreement": "All find attraction. They span 0.03 eV, or 5% of their mean size.", "by_charge": {"+1": {"r²SCAN at the core": "leaves holes in a band", "r²SCAN in the perfect crystal": "leaves holes in a band"}, "0": {"r²SCAN at the core": "leaves holes in a band", "r²SCAN in the perfect crystal": "leaves holes in a band"}, "−1": {"r²SCAN at the core": "3 Ga + 1 As at 2.38–2.56 Å, 0.0 μB", "r²SCAN in the perfect crystal": "4 Ga at 2.40 Å, 0.0 μB", "binding_eV": {"r²SCAN": 0.61, "HSE06": 0.64}}, "−2": {"r²SCAN at the core": "3 Ga + 1 As at 2.38–2.57 Å, 1.0 μB, but not stable while the clean core is neutral, so the core itself may hold these carriers", "r²SCAN in the perfect crystal": "not calculated"}, "−3": {"r²SCAN at the core": "3 Ga + 1 As at 2.38–2.60 Å, 0.0 μB, but not stable while the clean core is neutral, so the core itself may hold these carriers", "r²SCAN in the perfect crystal": "not calculated"}}, "charge_levels": {"about": "Transitions between the charges that count, in eV above the perfect crystal's valence edge, so with no shallow, hydrogen-like ones. HSE06 has only the charges that r²SCAN makes stable in or near its gap, at the core or in the crystal. The core's are given only within the window in which the clean core stays neutral, as judged by the clean array's bands and by opening a bond to trap two carriers.", "r²SCAN": {"crystal's_gap": 0.96, "in_the_perfect_crystal": "none found", "window": [0.1, 0.65], "at_the_core": "none found", "binding_eV_with_the_Fermi_level_at_the_window's_ends": [0.61, 0.61]}, "HSE06": {"crystal's_gap": 1.36, "in_the_perfect_crystal": "none found", "window": [0.12, 0.93], "at_the_core": "none found", "binding_eV_with_the_Fermi_level_at_the_window's_ends": [0.64, 0.64]}}, "by_place": {"about": "r²SCAN's binding at each unlike place that it relaxed, with the charge −1 there and in the perfect crystal. It leaves out 1 where the defect didn't hold that charge or the other dislocation changed, which may be lower.", "columns": ["x from the core's middle (Å)", "y", "the clean site's volume (% over the crystal's)", "nearest atoms", "binding (eV)"], "rows": [[-0.2, -1.0, 5.3, "3 Ga + 1 As at 2.38–2.56 Å", 0.61], [-0.2, -1.0, 4.6, "3 Ga + 1 As at 2.37–2.56 Å", 0.61], [-3.3, -0.8, 4.2, "4 Ga at 2.42–2.43 Å", 0.29], [-2.0, 2.4, 6.4, "4 Ga at 2.43–2.45 Å", 0.27], [9.7, 9.0, 0.1, "4 Ga at 2.40 Å", 0.02, "between the dislocations"], [1.0, -4.3, -4.8, "4 Ga at 2.36–2.39 Å", -0.02]]}, "structures_in_r²SCAN": {"about": "Of the main states. Atoms are given in Å from the guest, with z along the line, and at the core y normal to {111}. The crystal's nearest neighbours are 2.45 Å apart. A Löwdin charge depends on its basis, and suits only a comparison of the two places.", "clean_core": {"period_ang": 8.02, "in_8.02_ang_of_line": {"rings_of_3_4_5_or_7_atoms": {"5": 3}, "atoms_without_their_four_usual_neighbours": {"As bonded to 1 As and 3 Ga": 2}}, "shortest_and_longest_bonds_ang": {"Ga–As": [2.4, 2.56], "As–As": [2.53, 2.53]}, "least_and_greatest_bond_angle_deg": [91, 124]}, "at_the_core": {"ang_from_the_core's_middle": 1.0, "side": "the extra half-plane's (compressed)", "clean_site's_Voronoi_volume_percent_over_the_crystal's": 5.3, "clean_site's_neighbours": {"As": 1, "Ga": 3}, "electron's_potential_energy_at_the_clean_site_over_the_far_atoms'_eV": -0.57, "nearest_atoms": "3 Ga + 1 As at 2.38–2.56 Å", "ang_off_its_site": 0.05, "host_atoms_that_moved_over_0.3_bonds": 0, "Lowdin_charge_e": -0.04, "moment_added_to_the_cell_muB": 0.0, "charge_correction_eV": 0.05, "atoms": ["Ge 0.00 0.00 0.00", "Ga 2.14 0.99 0.27", "Ga -0.04 -2.34 0.60", "Ga -2.02 1.01 0.94", "As -0.06 0.00 -2.56", "As -3.44 0.20 -0.94", "As 1.16 -3.29 -1.33", "As 3.38 0.17 -1.67", "Ga -2.21 1.02 -2.89", "As 1.85 3.43 -0.13", "As 3.17 0.18 2.38", "Ga -0.05 -2.37 -3.20", "As -2.33 -3.16 0.86", "As -1.81 3.45 1.46", "Ga 2.01 0.98 -3.56", "As 1.05 -3.06 2.68", "Ga -3.48 -2.27 -1.08", "Ga 3.38 -2.29 -1.53", "As -3.18 0.19 2.99"]}, "in_the_perfect_crystal": {"nearest_atoms": "4 Ga at 2.40 Å", "ang_off_its_site": 0.0, "host_atoms_that_moved_over_0.3_bonds": 0, "Lowdin_charge_e": -0.16, "moment_added_to_the_cell_muB": 0.0, "charge_correction_eV": 0.05, "atoms": ["Ge 0.00 0.00 0.00", "Ga -1.13 0.80 1.96", "Ga -1.13 0.80 -1.96", "Ga 2.26 0.80 0.00", "Ga 0.00 -2.40 0.00", "As -0.01 0.01 4.01", "As -0.01 0.01 -4.01", "As 1.15 -3.28 2.00", "As 2.33 3.27 0.00", "As 3.48 0.01 2.00", "As -2.31 -3.28 0.00", "As -3.47 0.01 -2.02", "As -3.47 0.01 2.01", "As -1.16 3.27 2.01", "As 3.48 0.01 -2.00", "As -1.16 3.27 -2.02", "As 1.15 -3.28 -2.00"]}}, "run_times": ["r²SCAN relaxation of the host alone in the dipole's cell, with a search for lower electronic states, in our DFT code (576 atoms): 48 s on one H200.", "a search of a defect's sites and shapes, with the learned potential PET-MAD, 2 runs (576 atoms): 219 to 234 s each on 16 vCPUs (Intel Xeon).", "r²SCAN relaxation of the defect in the dipole's cell, with a search for lower electronic states, in our DFT code, 16 runs (576 atoms): 47 to 106 s each on one H100.", "relaxations with a learned potential, and not DFT, 8 runs (576 atoms): 3 to 9 s each on one shared H100.", "r²SCAN relaxation of the host after the guest has left, in the dipole's cell, with a search for lower electronic states, in our DFT code (576 atoms): 51 s on one H100.", "HSE06 single point of the defect in the dipole's cell, with a search for lower electronic states, in our DFT code, 2 runs (576 atoms): 99 to 102 s each on one H100.", "HSE06 single point of the host alone in the dipole's cell, with a search for lower electronic states, in our DFT code (576 atoms): 93 s on one H100.", "r²SCAN relaxation of carriers that the clean core traps, in the dipole's cell, with a search for lower electronic states, in our DFT code (576 atoms): 52 s on one H200.", "r²SCAN relaxation of carriers that the clean core traps, in the dipole's cell, with a search for lower electronic states, in our DFT code (576 atoms): 54 s on one H100.", "HSE06 single point of carriers that the clean core traps, in the dipole's cell, with a search for lower electronic states, in our DFT code (576 atoms): 89 s on one H200.", "dielectric-dependent r²SCAN hybrid single point of the defect in the dipole's cell, with a search for lower electronic states, in our DFT code (576 atoms): 126 s on one H100.", "dielectric-dependent r²SCAN hybrid single point of the host alone in the dipole's cell, with a search for lower electronic states, in our DFT code (576 atoms): 113 s on one H200.", "r²SCAN relaxation of the host alone in the perfect supercell, with a search for lower electronic states, in our DFT code (576 atoms): 41 s on one H100.", "r²SCAN relaxation of the defect in the perfect supercell, with a search for lower electronic states, in our DFT code, 3 runs (576 atoms): 55 to 102 s each on one H100.", "HSE06 single point of the defect in the perfect supercell, with a search for lower electronic states, in our DFT code (576 atoms): 100 s on one H100.", "HSE06 single point of the host alone in the perfect supercell, with a search for lower electronic states, in our DFT code (576 atoms): 87 s on one H200.", "dielectric-dependent r²SCAN hybrid single point of the defect in the perfect supercell, with a search for lower electronic states, in our DFT code (576 atoms): 126 s on one H100.", "dielectric-dependent r²SCAN hybrid single point of the host alone in the perfect supercell, with a search for lower electronic states, in our DFT code (576 atoms): 114 s on one H200."]}